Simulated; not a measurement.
{"formula": "BaMn3O6", "space_group": "C2/m", "property": "magnetic ground state among collinear orders", "method": {"name": "r²SCAN+U (U = 1.7 eV on Mn)", "program": "dft", "known_error": "On oxides and halides with a U in our tests, it told rightly whether a magnet has a net moment or is an antiferromagnet in 158 of 184, missed measured ordered moments by 0.3 μB on average, and gave an order to 10 of 11 that really have none. Its competing phases and elements may have used any of our builds. Put on one zero, their energies agreed within 0.13 meV per atom in nine of ten, but about one magnetic run in fifty ended in another state."}, "notes": ["The moments are spins alone, and a site's is that within a sphere whose radius is about 0.4 of its atom's shortest bond.", "A label such as Mn1 counts that element's sites, in the structure's order.", "The polarisation is averaged over about 0.1 eV."], "caution": "Some of these results are doubtful; see the notes after them.", "structure": {"cell": {"a": 20.867, "b": 3.996, "c": 5.682, "beta": 98.04}, "sites": [["Ba", "4i", 0.4319, 0, 0.2155], ["Mn", "4i", 0.0633, 0, 0.2821], ["Mn", "4i", 0.2063, 0, 0.3521], ["Mn", "4i", 0.2058, 0, 0.8511], ["O", "2a", 0, 0, 0], ["O", "2c", 0, 0, 0.5], ["O", "4i", 0.1441, 0, 0.5636], ["O", "4i", 0.1453, 0, 0.0742], ["O", "4i", 0.2711, 0, 0.6356], ["O", "4i", 0.2737, 0, 0.1386], ["O", "4i", 0.4357, 0, 0.7187]], "relaxed_in": "r²SCAN+U (U = 1.7 eV on Mn)", "starting_structure": "a calculated one from the Materials Project"}, "values": {"magnetic_order": "ferromagnetic", "kind_of_order_is_decided_in_this_method": false, "net_moment_μB_per_formula_unit": 11.0, "magnetisation_T": 1.09, "site_moments_μB": {"Mn1": 3.34, "Mn2": 3.11, "Mn3": 3.25, "O1": -0.07, "O2": -0.08, "O5": -0.07, "O6": -0.05, "O7": -0.06}, "spin_polarisation_at_fermi_level_percent": 100, "whole_band_gap_of_the_insulating_spin_eV": 2.4, "list_of_orders": [{"order": "parallel spins", "energy_meV_per_magnetic_atom": 0}, {"order": "spins opposed in all of the Mn2–Mn3 pairs at 2.84 Å, none of the Mn2–Mn2 pairs at 3.05 Å, none of the Mn1–Mn1 pairs at 3.86 Å, none at 4.00 Å and none of the Mn2–Mn2 pairs at 4.00 Å", "energy_meV_per_magnetic_atom": 4.3}, {"order": "spins opposed in all of the Mn2–Mn3 pairs at 2.84 Å, all of the Mn2–Mn2 pairs at 3.05 Å, none of the Mn1–Mn1 pairs at 3.86 Å, none at 4.00 Å and none of the Mn2–Mn2 pairs at 4.00 Å", "energy_meV_per_magnetic_atom": 6.4}, {"order": "spins opposed in all of the Mn2–Mn3 pairs at 2.84 Å, half of the Mn2–Mn2 pairs at 3.05 Å, all of the Mn1–Mn1 pairs at 3.86 Å, all at 4.00 Å and all of the Mn2–Mn2 pairs at 4.00 Å", "energy_meV_per_magnetic_atom": 236}]}, "ground_state": {"method": "r²SCAN+U", "program": "dft", "energy_above_hull_meV_per_atom": 57}, "notes_on_the_results": {"notes": ["By their coarse meshes of k-points, the list's energies can be several meV off.", "In r²SCAN the crystal comes out ferrimagnetic instead.", "The magnetic order is undecided, since the lowest states are too close to rank with confidence. One of them has a net moment of 3.9 μB per formula unit, and the values are for another. The pairs that O bridges at over 140° are Mn–O–Mn at 3.86 to 4.11 Å (154 to 180°).", "This is the lowest state found from 48 collinear starts. The list's distances and energies, per Mn, are from rougher runs with fewer k-points, on the structure relaxed from parallel spins. With the two compared states relaxed and with the full k-points, the best other state lies 0.6 meV per Mn higher. The list leaves out further states, from +11.4 up.", "The electrons with a U may settle in several states, and this is the lowest that a search found in this cell.", "It is a half-metal, with its gap in the minority spin.", "The crystal comes out as a metal with its U, which suits insulators: a U favours moments, and an order of charges or orbitals that would open a gap can be missed."]}}